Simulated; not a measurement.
{"layers_of": "N(CH3)3", "formula": "C3H9N", "series": "Only the coverage changes.", "face": "γ-TiAl(110)", "about": "Part of a network of reactions for the thermal atomic layer deposition of TiAl on itself. The slab was cut from the crystal at rev-vdW-DF2's lattice (a = 2.808, c = 4.064 Å), and is 8.4 Å thick, with its lowest 57% of atoms held and Al outermost. Its indices are those of the usual four-atom cell, whose a is √2 times that one. In rev-vdW-DF2 it had the lowest surface energy, by only 1 to 3%, of 8 endings of 5 low-index faces that aren't polar, each in its smallest cell, at chemical potentials midway between those of the film's equilibria with its two neighbouring solids. In rev-vdW-DF2's tests of this slab with Cl, CO and an adatom, a finer k-mesh than the energies' moved an energy of adsorption by up to 0.02 eV (1.3%), a wider cell (where the site was the same) by 0.02 eV (1.4%), and more held layers by 0.09 eV (6.0%), where the percentages are of those energies' mean size. The film is taken to be this form of the crystal, though it may grow in another, or be amorphous. The clean slab has no moment in rev-vdW-DF2, but r²SCAN+rVV10 has a magnetic state that is 5 meV an atom lower, which isn't used.", "method": "Plane-wave PAW DFT in our DFT code. rev-vdW-DF2 made the structures and vibrations, from starts that learned potentials proposed, and r²SCAN+rVV10, optB88-vdW and RPBE are single points on those structures. optB88-vdW is close kin to rev-vdW-DF2, so their agreement shows little. RPBE has no dispersion, so it binds large fragments too weakly, to the slab and to each other. A star marks what is adsorbed. Energies are electronic, with no zero-point energy unless they say so. PET-MAD ran with D3 dispersion. The slab is Al48Ti36, with its lowest 48 atoms held, in a cell of 1.37 nm² by 25 Å, with a dipole correction. Its k-mesh is 2×2 shifted for structures and 3×3 for energies, which are extrapolated from a Gaussian smearing of 0.2 eV. Each energy had a search for lower electronic states. rev-vdW-DF2's also tested for a magnet, and the other methods have spin only where it found one. Each layer is the lowest that was found with every copy whole and touching the slab, and with no atom of the slab over about 1.8 Å from its site. It has to repeat with the cell, so an order that doesn't fit is missed. Copies may not come within bonding distance, of about 1.25 single bonds, except by metal, Si or B atoms, or as bare P. Nothing here tests a layer against breaking up, or against a compound of the film.", "known_errors": ["Against 9 binding energies of H, O and small molecules on Ru, Rh and Ir, derived from measurements, the mean absolute error was 0.33 eV (29% of the mean size) in rev-vdW-DF2, 0.49 (43%) in r²SCAN+rVV10, 0.33 (29%) in optB88-vdW and 0.29 (25%) in RPBE. In rev-vdW-DF2, all of them were too strong. RPBE's error is mostly that of NH₃ and two alkanes, which it binds too weakly or not at all. In rev-vdW-DF2, 7 differences between them of over 0.2 eV (0.61 on average) were 25% off, and 100% had the right sign. So rev-vdW-DF2 missed our pass mark (0.2 eV and 25%, with differences under 50% off and 85% right in sign). Trends between faces are barely tested. No measured case had a halogen, a precursor or a large ligand, or was on Mo or a compound.", "Against the 7 densest layers seen in vacuum on Ru and Rh, the mean absolute error was 0.10 of a layer (17% of the mean size) in rev-vdW-DF2, 0.14 (23%) in r²SCAN+rVV10, 0.10 (17%) in optB88-vdW and 0.08 (14%) in RPBE. Ours end where one more molecule binds by under 30 kT, partly at assumed temperatures, and Cl's and Br's were 56% and 31% too dense in rev-vdW-DF2, though slow sticking may limit the measured ones. Against 2 measured falls of binding with coverage on Ru, the mean absolute error was 0.18 eV (41% of the mean size) in rev-vdW-DF2, 0.15 (34%) in r²SCAN+rVV10, 0.18 (40%) in optB88-vdW and 0.07 (16%) in RPBE. So rev-vdW-DF2 met our pass mark (20% in the layers, and 0.2 eV and 50% in the falls). No measured case was of a large ligand, or on Mo or a compound.", "For 42 random fragments and faces, a search twice as long from another seed differed by 0.010 eV a copy on average over 216 counts (4% of their mean change with coverage), and 0.24 at worst, where no atom of the slab had moved by over 0.8 Å. Where one had, it was 0.037 eV a copy on average over 69 counts (11% of their mean change with coverage), and 0.23 at worst.", "In 54 random cases with no spin in the narrower cells, VASP's r²SCAN+rVV10 gave the changes in a copy's mean energy with coverage within 0.011 eV of this program's on average (2.4% of their mean size), and 0.05 eV at worst."], "search": "At each count the learned potential PET-MAD began 80 to 96 relaxations, of ordered and random arrangements and of changes to the lowest. Another learned potential also ranked the lowest, with short anneals. DFT relaxed up to 4 of each count, and a lower one may exist.", "reaction": "N(CH3)3(g) → N(CH3)3*", "how_to_read": "A further copy's energy is the mean for those added since the row before. Structures have z from the clean slab's highest atom, and leave out H. Distances between copies leave out H.", "clean_face_in_rev-vdW-DF2": {"sides_Å": [[12.19, 0.0], [-4.06, 11.23]], "repeats_of_its_smallest_cell": 12, "work_function_eV": 4.29, "highest_atoms_Å": "Ti 6.10 0.00 -1.32; Ti 2.03 0.00 -1.32; Ti 10.16 0.00 -1.32; Ti 6.09 2.81 -1.32; Ti 2.03 2.81 -1.32; Ti 10.16 2.81 -1.32; Ti 6.09 5.62 -1.32; Ti 2.03 5.62 -1.32; Ti -2.03 5.62 -1.32; Ti 6.09 8.43 -1.32; Ti 2.03 8.43 -1.32; Ti -2.03 8.42 -1.32; Al 8.13 1.40 0.00; Al 4.06 1.40 0.00; Al 0.00 1.40 0.00; Al 8.13 4.21 0.00; Al 4.06 4.21 0.00; Al 0.00 4.21 0.00; Al 8.13 7.02 0.00; Al 4.06 7.02 0.00; Al 0.00 7.02 0.00; Al 8.13 9.83 0.00; Al 4.06 9.83 0.00; Al 0.00 9.83 0.00"}, "layers": [{"copies": 1, "per_nm²": 0.7, "each_further_copy_eV": {"rev-vdW-DF2": -1.06, "r²SCAN+rVV10": -1.15, "optB88-vdW": -1.12, "RPBE": -0.32, "range": "0.83 eV, 91% of their mean size (0.09 eV without RPBE)", "signs": "agree"}, "in_rev-vdW-DF2": {"copies_by_their_bonds": {"N to 1 Al": 1}, "bonds_to_the_slab_Å": {"N–Al": "2.20"}, "mean_bader_charge_e": -0.12, "work_function_eV": 3.48, "largest_move_of_a_slab_atom_Å": 0.21, "structure_Å": "C 4.36 8.50 2.95; N 4.12 9.86 2.40; C 2.81 10.35 2.90; C 5.20 10.75 2.88"}}, {"copies": 2, "per_nm²": 1.5, "each_further_copy_eV": {"rev-vdW-DF2": -0.97, "r²SCAN+rVV10": -1.04, "optB88-vdW": -1.04, "RPBE": -0.18, "range": "0.86 eV, 107% of their mean size (0.07 eV without RPBE)", "signs": "agree"}, "mean_of_all_copies_eV": {"rev-vdW-DF2": -1.01, "r²SCAN+rVV10": -1.1, "optB88-vdW": -1.08, "RPBE": -0.25}, "in_rev-vdW-DF2": {"copies_by_their_bonds": {"N to 1 Al": 2}, "bonds_to_the_slab_Å": {"N–Al": "2.22"}, "to_the_nearest_other_copy_Å": "3.99", "mean_bader_charge_e": -0.13, "work_function_eV": 2.9, "largest_move_of_a_slab_atom_Å": 0.19, "structure_Å": "C 9.40 4.00 2.91; N 8.03 4.19 2.40; C 7.16 3.09 2.88; C 7.48 5.46 2.92; C -1.28 10.03 2.91; N 0.10 9.85 2.40; C 0.95 10.96 2.88; C 0.66 8.58 2.92"}}, {"copies": 3, "per_nm²": 2.2, "each_further_copy_eV": {"rev-vdW-DF2": -0.71, "r²SCAN+rVV10": -0.75, "optB88-vdW": -0.81, "RPBE": 0.28, "range": "1.09 eV, 171% of their mean size (0.10 eV without RPBE)", "signs": "differ, but only by RPBE's"}, "mean_of_all_copies_eV": {"rev-vdW-DF2": -0.91, "r²SCAN+rVV10": -0.98, "optB88-vdW": -0.99, "RPBE": -0.07}, "in_rev-vdW-DF2": {"copies_by_their_bonds": {"N to 1 Al": 3}, "bonds_to_the_slab_Å": {"N–Al": "2.27"}, "to_the_nearest_other_copy_Å": "3.47 to 3.83", "mean_bader_charge_e": -0.15, "work_function_eV": 2.52, "largest_move_of_a_slab_atom_Å": 0.2, "structure_Å": "C 13.21 0.51 2.91; N 11.98 1.15 2.42; C 10.81 0.33 2.80; C 11.84 2.49 3.03; C 5.09 5.47 2.88; N 4.47 4.20 2.44; C 5.35 3.09 2.84; C 3.15 4.04 3.07; C -1.21 8.22 2.81; N -0.17 7.26 2.42; C 1.15 7.72 2.91; C -0.49 5.95 3.01"}}, {"copies": 4, "per_nm²": 2.9, "each_further_copy_eV": {"rev-vdW-DF2": -0.42, "r²SCAN+rVV10": -0.44, "optB88-vdW": -0.54, "RPBE": 0.69, "range": "1.23 eV, 235% of their mean size (0.12 eV without RPBE)", "signs": "differ, but only by RPBE's"}, "mean_of_all_copies_eV": {"rev-vdW-DF2": -0.79, "r²SCAN+rVV10": -0.85, "optB88-vdW": -0.88, "RPBE": 0.12}, "in_rev-vdW-DF2": {"copies_by_their_bonds": {"N to 1 Al": 4}, "bonds_to_the_slab_Å": {"N–Al": "2.28 to 2.42"}, "to_the_nearest_other_copy_Å": "3.48", "mean_bader_charge_e": -0.14, "work_function_eV": 2.28, "largest_move_of_a_slab_atom_Å": 0.21, "structure_Å": "C 7.08 8.27 3.01; N 7.44 6.93 2.53; C 8.61 6.41 3.23; C 6.30 6.02 2.76; C -0.48 4.83 3.24; N 0.69 4.31 2.53; C 1.83 5.21 2.76; C 1.05 2.97 3.01; C -1.15 8.87 2.84; N -0.16 9.87 2.42; C -0.60 11.18 2.93; C 1.16 9.51 2.96; C 8.74 0.05 2.92; N 8.29 1.37 2.42; C 6.97 1.72 2.96; C 9.28 2.37 2.84"}}], "denser_layers": "With 5 copies PET-MAD's relaxations left no such layer: a copy rose out of contact with the slab (32 starts). DFT didn't try that count. So the last row is where the search ended, and a real layer may saturate before or after it.", "whether_the_methods_agree_on_further_copies": {"margin_eV": 0.05, "on_each_member's_sign": {"agree": 2, "disagree": 2}, "on_each_pair's_order": {"agree": 6, "disagree": 0}}, "run_times": ["a search for a fragment's layers with the learned potential PET-MAD (149 atoms): 1,494 s on 16 vCPUs (AMD EPYC).", "anneals by molecular dynamics, and relaxations with a learned potential, and not DFT, 4 runs (97 to 136 atoms): 86 to 111 s each on one shared H100.", "relaxations with a learned potential, and not DFT, 4 runs (97 to 136 atoms): 1 to 2 s each on one shared H100.", "rev-vdW-DF2 relaxation of a slab in our DFT code, 16 runs (84 to 136 atoms): 24 to 251 s each on 16 vCPUs (AMD EPYC, Intel Xeon).", "rev-vdW-DF2 single point on a slab in our DFT code, with a search for lower electronic states, 6 runs (84 to 136 atoms): 22 to 394 s each on 16 vCPUs (AMD EPYC).", "r²SCAN+rVV10 single point on a slab in our DFT code, with a search for lower electronic states, 5 runs (84 to 136 atoms): 85 to 221 s each on 16 vCPUs (AMD EPYC, Intel Xeon).", "optB88-vdW single point on a slab in our DFT code, with a search for lower electronic states, 5 runs (84 to 136 atoms): 35 to 72 s each on 16 vCPUs (AMD EPYC).", "RPBE single point on a slab in our DFT code, with a search for lower electronic states, 5 runs (84 to 136 atoms): 26 to 68 s each on 16 vCPUs (AMD EPYC)."]}